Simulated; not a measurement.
{"material": "amorphous SiO₂/largely crystalline HfO₂ with an oxide layer of 75% W and 25% Y", "family": "dipole layers between amorphous silica and largely crystalline hafnia", "design": {"dopant": "Y", "codopant": "W", "share": 75}, "added_cations_1e14_per_cm2": {"W": 5.44, "Y": 1.81}, "method": "Learned potentials made this structure. NEP89 quenched the two films, and PET-MAD relaxed them, and then, with every mass set to 25 u, melted the middle of the stack at 5000 K, held it at 3200 K for 4.5 ps, cooled it to 1400 K in 9 ps and then to 100 K, and relaxed it. r²SCAN at 500 eV (PAW, Γ point, dipole correction) then relaxed it for up to 12 steps, towards 0.12 eV/Å. Atoms tagged 0 stayed where the potentials put them, and those tagged 2 moved as one body. The undoped stacks' and crystalline oxides' values were calculated beforehand in the DFT code, with the same PAW files. A threshold shift is the vacuum step of a blank, which is the same stack with a layer of HfO₂, less this stack's.", "check_against_measurements": "This method missed its check: for six elements, differences between mean shifts were 0.32 V off, where 0.25 was allowed and predicting no change gives 0.44. That supports a large change's direction, and not its size. The other quantities are unchecked. No measured shift was compared for W. Measured with Y alone, in other stacks: −0.14 V for 0.1 nm of its oxide, and −0.22 V for 0.7 nm (Zheng et al., IEEE Transactions on Electron Devices, 2022).", "limits": "There is no silicon channel, gate metal or fixed charge, and the layer was put at the interface by hand. The potentials have no explicit long-range electrostatics. PET-MAD's energies favour large dipoles more than r²SCAN's do, so it probably exaggerates differences between layers. The slab's free faces can set its gap. The melt's height is fixed by an assumed volume for each oxide, which the added thickness mostly repeats.", "note": "This is one small glass. Its step scatters from glass to glass by 0.6 to 1.2 V, depending on the layer, so only the mean of many is a prediction. A state's shares are as the DFT code divides it among the atoms, and another division would give other shares.", "zero_of_the_shifts": "The blank only adds HfO₂ to HfO₂, which should shift nothing, yet its vacuum step lies 0.26 ± 0.05 V from that of the stack with no layer, for an unknown cause. So the zero of these shifts is unsure by about that much, and those from the blank were mostly more negative than the measured ones. This layer's mean shift is negative from the blank and positive from the stack with no layer, so the calculation doesn't show which way it moves a threshold.", "threshold_shift_of_all_cells_V": {"mean": -0.235, "standard_error": 0.076, "cells": 127, "mean_from_the_stack_with_no_layer": 0.027}, "r2SCAN": {"vacuum_step_hafnia_less_silica_eV": -1.814, "slab_gap_eV": 2.278, "highest_filled_state_shares": {"O": 0.94, "Si": 0.04, "Hf": 0.0, "W": 0.01, "Y": 0.01}, "lowest_empty_state_shares": {"O": 0.39, "Si": 0.0, "Hf": 0.02, "W": 0.58, "Y": 0.0}, "threshold_shift_V": 0.475, "largest_force_left_eV_per_angstrom": 0.112, "dopants": {"W": {"effective_coordination_number": 4.43, "oxygen_bond_angstrom": 1.827, "share_of_its_oxygens_on_Si": 0.27, "share_of_its_oxygens_on_Hf": 0.31}, "Y": {"effective_coordination_number": 5.76, "oxygen_bond_angstrom": 2.264, "share_of_its_oxygens_on_Si": 0.17, "share_of_its_oxygens_on_Hf": 0.33}}, "Si_O_Si_bridges": 43, "oxygens_on_one_Si": 10, "O_O_bonds": 0}, "structure_from_the_learned_potentials": {"cell_angstrom": [10.5, 10.5, 31.0], "elements": "O Si O O O O Si O O O Si O O O Si O O Si O Si O Si O O O Si O Si Si O Si Si O O O O Si O O O O O Si O O O O O Si Si Si Si O O O O O O O O Si O O Si Si Si O O Si O Si O Hf O O O Hf Hf Hf O O O Hf Hf O O O Hf Hf O O Hf O O O O Hf O O Hf Hf Hf O O O O O O Hf O Hf O O O O O Hf O Hf Hf O Hf O Hf O O O O O O Hf O Hf O O O O O Hf Hf O O O O O O W O O W W O O O O O Y W O O O O O W W O O Y O O O O O", "tags": "10101111011001011011101010001011110111000010000100101010010000010110110022222221112212211212111112211222112221112121212121212121221122121211121111111111111111111111111111111", "positions_angstrom": [[4.159, 8.788, 11.504], [9.276, 6.598, 9.036], [2.217, 7.233, 16.422], [2.996, 5.014, 5.319], [7.877, 10.117, 10.795], [9.471, 5.915, 13.016], [10.119, 2.156, 11.888], [0.512, 7.556, 14.275], [1.563, 6.036, 7.05], [8.868, 6.085, 10.498], [0.819, 6.922, 15.722], [9.256, 2.443, 7.603], [2.486, 1.594, 9.043], [4.466, 6.051, 15.498], [8.118, 1.306, 7.492], [7.357, 10.07, 13.445], [5.52, 1.541, 13.604], [5.619, 5.34, 8.59], [2.955, 0.597, 11.58], [3.974, 10.17, 10.693], [7.053, 2.054, 11.522], [3.418, 9.474, 7.573], [3.12, 2.433, 13.579], [8.483, 7.932, 8.517], [4.904, 6.386, 12.39], [4.455, 5.193, 6.021], [5.246, 6.572, 5.659], [1.819, 4.564, 6.386], [5.17, 7.988, 12.474], [4.248, 5.209, 7.679], [4.633, 2.881, 13.745], [1.371, 2.48, 9.806], [7.21, 4.967, 12.112], [0.121, 1.626, 10.422], [0.328, 7.123, 8.982], [4.953, 3.852, 12.503], [9.518, 7.408, 13.628], [2.216, 3.075, 11.067], [0.644, 3.569, 8.89], [4.739, 2.2, 7.736], [10.146, 8.079, 6.608], [4.772, 8.794, 6.997], [8.787, 5.117, 11.803], [6.522, 4.073, 8.07], [7.016, 1.912, 6.458], [3.622, 9.763, 9.175], [6.17, 6.789, 8.117], [6.712, 8.076, 11.891], [5.922, 2.996, 6.979], [5.887, 7.631, 6.744], [7.855, 9.182, 12.114], [8.675, 8.676, 7.092], [0.864, 1.912, 12.878], [8.685, 10.321, 7.14], [10.157, 7.421, 16.759], [0.257, 4.085, 6.283], [2.465, 3.141, 6.907], [9.534, 3.676, 11.7], [2.119, 8.528, 7.426], [7.323, 1.287, 8.907], [10.026, 3.853, 7.736], [3.101, 0.407, 6.84], [5.366, 3.873, 5.719], [5.636, 5.1, 11.764], [0.922, 7.451, 7.489], [6.91, 0.866, 10.391], [5.375, 0.448, 10.533], [9.201, 5.213, 8.137], [2.351, 1.952, 12.271], [5.404, 5.168, 10.16], [3.167, 1.871, 7.588], [7.318, 8.254, 6.254], [9.731, 2.377, 24.152], [8.376, 9.381, 25.612], [3.125, 5.877, 25.622], [8.375, 5.876, 25.614], [9.744, 5.876, 24.145], [7.074, 4.124, 25.251], [9.743, 9.378, 24.143], [9.485, 5.92, 22.052], [7.638, 2.53, 18.024], [9.553, 7.564, 20.087], [1.829, 7.627, 25.252], [7.08, 7.628, 25.243], [6.816, 0.329, 19.893], [8.317, 0.641, 23.662], [5.926, 2.379, 25.68], [0.176, 2.303, 20.138], [8.091, 7.665, 21.554], [3.067, 4.119, 23.671], [3.816, 1.798, 18.036], [1.821, 0.629, 25.259], [6.92, 9.388, 21.972], [4.565, 4.157, 20.157], [1.77, 2.655, 21.299], [7.071, 2.548, 21.188], [2.911, 7.755, 18.194], [0.673, 2.377, 25.682], [5.596, 4.125, 23.867], [5.468, 6.017, 20.151], [3.215, 4.084, 21.614], [4.491, 5.877, 24.15], [0.348, 4.125, 23.869], [5.936, 5.882, 25.672], [9.279, 8.503, 12.444], [9.516, 2.381, 21.999], [3.08, 7.629, 23.668], [5.595, 0.631, 23.867], [4.479, 2.378, 24.159], [4.176, 2.305, 22.072], [2.873, 0.693, 21.492], [4.28, 6.009, 21.951], [5.937, 9.376, 25.673], [6.955, 5.767, 21.623], [5.606, 7.629, 23.855], [1.687, 9.467, 21.485], [7.074, 0.63, 25.251], [1.533, 9.267, 18.377], [4.491, 9.379, 24.151], [5.576, 9.38, 20.482], [3.117, 2.38, 25.64], [0.188, 9.339, 19.945], [8.318, 4.118, 23.663], [8.188, 4.127, 21.555], [0.684, 5.881, 25.676], [9.436, 9.35, 21.925], [3.125, 9.38, 25.624], [5.551, 3.741, 17.748], [0.347, 0.632, 23.868], [3.066, 0.641, 23.673], [2.823, 7.679, 21.584], [1.788, 5.658, 21.626], [1.822, 4.124, 25.258], [8.368, 2.379, 25.631], [7.819, 2.473, 14.591], [0.358, 7.628, 23.859], [1.65, 0.86, 19.593], [8.331, 7.629, 23.658], [8.086, 0.635, 21.494], [0.228, 5.959, 20.427], [7.248, 5.045, 19.225], [0.683, 9.374, 25.675], [0.52, 2.706, 18.002], [6.685, 7.724, 20.013], [4.202, 0.396, 20.079], [9.749, 4.157, 20.121], [7.378, 1.419, 13.319], [9.211, 10.14, 15.65], [6.782, 5.208, 16.288], [0.824, 4.292, 17.238], [4.437, 4.706, 16.629], [9.364, 4.561, 17.285], [3.93, 9.426, 17.698], [1.605, 7.452, 19.91], [0.676, 5.255, 15.63], [9.368, 9.486, 18.308], [5.589, 2.171, 19.426], [8.899, 8.848, 16.718], [8.399, 7.589, 14.785], [9.091, 1.17, 12.585], [5.155, 8.441, 13.988], [4.179, 9.336, 22.064], [1.946, 0.672, 16.474], [7.587, 4.251, 17.639], [2.734, 0.377, 17.945], [7.128, 8.553, 16.942], [4.345, 6.052, 18.108], [6.287, 7.344, 15.363], [9.616, 0.648, 20.148], [1.127, 5.375, 18.576], [2.679, 4.122, 16.875], [4.147, 7.754, 20.012], [4.764, 3.482, 15.232]]}, "structure_after_r2SCAN": {"cell_angstrom": [10.5, 10.5, 31.0], "elements": "O Si O O O O Si O O O Si O O O Si O O Si O Si O Si O O O Si O Si Si O Si Si O O O O Si O O O O O Si O O O O O Si Si Si Si O O O O O O O O Si O O Si Si Si O O Si O Si O Hf O O O Hf Hf Hf O O O Hf Hf O O O Hf Hf O O Hf O O O O Hf O O Hf Hf Hf O O O O O O Hf O Hf O O O O O Hf O Hf Hf O Hf O Hf O O O O O O Hf O Hf O O O O O Hf Hf O O O O O O W O O W W O O O O O Y W O O O O O W W O O Y O O O O O", "tags": "10101111011001011011101010001011110111000010000100101010010000010110110022222221112212211212111112211222112221112121212121212121221122121211121111111111111111111111111111111", "positions_angstrom": [[4.268, 8.886, 11.529], [9.276, 6.598, 9.036], [2.306, 7.309, 16.506], [2.996, 5.014, 5.319], [7.774, 10.133, 10.868], [9.47, 5.998, 13.052], [10.142, 2.236, 11.908], [0.591, 7.584, 14.324], [1.563, 6.036, 7.05], [8.875, 6.118, 10.51], [0.919, 6.979, 15.786], [9.256, 2.443, 7.603], [2.486, 1.594, 9.043], [4.588, 6.134, 15.603], [8.118, 1.306, 7.492], [7.417, 10.138, 13.541], [5.599, 1.619, 13.641], [5.619, 5.34, 8.59], [2.908, 0.611, 11.578], [3.971, 10.229, 10.686], [7.08, 2.113, 11.515], [3.418, 9.474, 7.573], [3.177, 2.425, 13.585], [8.483, 7.932, 8.517], [4.884, 6.444, 12.363], [4.455, 5.193, 6.021], [5.246, 6.572, 5.659], [1.819, 4.564, 6.386], [5.19, 8.03, 12.535], [4.248, 5.209, 7.679], [4.669, 2.931, 13.771], [1.4, 2.507, 9.813], [7.209, 5.041, 12.144], [0.155, 1.678, 10.461], [0.328, 7.123, 8.982], [4.966, 3.91, 12.535], [9.588, 7.482, 13.682], [2.267, 3.106, 11.06], [0.644, 3.569, 8.89], [4.739, 2.2, 7.736], [10.146, 8.079, 6.608], [4.772, 8.794, 6.997], [8.787, 5.191, 11.839], [6.522, 4.073, 8.07], [7.016, 1.912, 6.458], [3.622, 9.763, 9.175], [6.17, 6.789, 8.117], [6.776, 8.074, 12.064], [5.922, 2.996, 6.979], [5.887, 7.631, 6.744], [7.879, 9.233, 12.211], [8.675, 8.676, 7.092], [0.888, 2.048, 12.908], [8.685, 10.321, 7.14], [10.252, 7.481, 16.812], [0.257, 4.085, 6.283], [2.465, 3.141, 6.907], [9.53, 3.744, 11.737], [2.119, 8.528, 7.426], [7.323, 1.287, 8.907], [10.026, 3.853, 7.736], [3.101, 0.407, 6.84], [5.366, 3.873, 5.719], [5.638, 5.155, 11.774], [0.922, 7.451, 7.489], [6.879, 0.915, 10.4], [5.315, 0.603, 10.504], [9.201, 5.213, 8.137], [2.372, 1.991, 12.279], [5.423, 5.179, 10.166], [3.167, 1.871, 7.588], [7.318, 8.254, 6.254], [9.896, 2.408, 24.275], [8.541, 9.412, 25.735], [3.29, 5.908, 25.745], [8.54, 5.907, 25.737], [9.908, 5.907, 24.268], [7.239, 4.155, 25.374], [9.908, 9.409, 24.266], [9.658, 5.952, 22.18], [7.779, 2.604, 18.059], [9.702, 7.579, 20.212], [1.994, 7.657, 25.375], [7.245, 7.658, 25.366], [7.006, 0.363, 20.009], [8.482, 0.672, 23.785], [6.091, 2.41, 25.803], [0.367, 2.341, 20.233], [8.25, 7.688, 21.676], [3.232, 4.15, 23.794], [4.059, 1.788, 18.078], [1.986, 0.66, 25.382], [7.096, 9.428, 22.089], [4.746, 4.175, 20.266], [1.945, 2.703, 21.415], [7.258, 2.583, 21.282], [3.033, 7.781, 18.289], [0.838, 2.408, 25.804], [5.761, 4.156, 23.99], [5.616, 6.047, 20.26], [3.398, 4.113, 21.735], [4.656, 5.908, 24.272], [0.512, 4.155, 23.992], [6.1, 5.913, 25.795], [9.331, 8.589, 12.507], [9.69, 2.405, 22.123], [3.244, 7.66, 23.791], [5.76, 0.662, 23.99], [4.644, 2.409, 24.282], [4.349, 2.338, 22.199], [3.059, 0.741, 21.589], [4.458, 6.038, 22.068], [6.101, 9.406, 25.796], [7.132, 5.777, 21.714], [5.771, 7.66, 23.978], [1.873, 9.523, 21.576], [7.239, 0.661, 25.374], [1.703, 9.314, 18.509], [4.655, 9.41, 24.274], [5.754, 9.418, 20.6], [3.282, 2.411, 25.763], [0.336, 9.34, 20.04], [8.483, 4.149, 23.786], [8.373, 4.148, 21.687], [0.849, 5.912, 25.799], [9.607, 9.376, 22.043], [3.29, 9.411, 25.746], [5.697, 3.797, 17.792], [0.512, 0.662, 23.991], [3.231, 0.672, 23.796], [2.992, 7.728, 21.698], [1.97, 5.682, 21.728], [1.987, 4.155, 25.381], [8.532, 2.41, 25.754], [7.925, 2.607, 14.506], [0.523, 7.659, 23.982], [1.874, 0.95, 19.68], [8.496, 7.66, 23.781], [8.275, 0.671, 21.605], [0.398, 5.986, 20.55], [7.363, 5.111, 19.276], [0.848, 9.405, 25.798], [0.682, 2.793, 18.141], [6.842, 7.752, 20.149], [4.389, 0.439, 20.183], [9.918, 4.189, 20.248], [7.442, 1.487, 13.308], [9.34, 10.234, 15.763], [6.926, 5.305, 16.352], [0.963, 4.369, 17.334], [4.571, 4.759, 16.694], [9.514, 4.642, 17.427], [4.077, 9.415, 17.778], [1.742, 7.498, 20.05], [0.783, 5.313, 15.718], [9.522, 9.498, 18.411], [5.79, 2.21, 19.485], [9.013, 8.921, 16.799], [8.5, 7.697, 14.868], [9.134, 1.185, 12.547], [5.133, 8.458, 14.057], [4.358, 9.366, 22.18], [2.097, 0.717, 16.602], [7.721, 4.334, 17.696], [2.924, 0.408, 18.047], [7.233, 8.654, 17.015], [4.458, 6.072, 18.204], [6.374, 7.467, 15.422], [9.82, 0.678, 20.267], [1.28, 5.472, 18.657], [2.81, 4.186, 16.97], [4.296, 7.787, 20.116], [4.808, 3.559, 15.256]]}, "run_times": ["melt and quench of 2 cells with the learned potential PET-MAD, 64 runs (173 atoms): 2,105 to 6,368 s each on 4 vCPUs (AMD EPYC, Intel Xeon).", "r²SCAN relaxation, 128 runs (173 atoms): 142 to 796 s each on 16 vCPUs (AMD EPYC, Intel Xeon).", "HSE06 single point, 4 runs (173 atoms): 520 to 941 s each on 16 vCPUs (AMD EPYC, Intel Xeon)."]}